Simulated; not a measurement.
{"formula": "BaRh2SnP", "space_group": "I4mm", "property": "optical response and colour of a metal", "method": {"name": "r²SCAN", "program": "dft", "known_error": "In our tests on 21 metals, its reflectance near 633 nm missed the measured one by 4 percentage points in the median, but by 19 to 28 in copper, TiN and AuAl₂, and in an earlier test by 38 in VN."}, "notes": ["The spectrum is that of independent particles, without local fields or spin–orbit coupling. The free electrons' damping isn't calculated, but taken as 0.1 eV. The transitions between bands are smeared by 0.1 eV, and their lifetimes, which would smooth peaks and dips, are left out.", "A reflectance is a flat surface's at normal incidence, and the colour is that of its mirror reflection in daylight. They and ε are means over polarisations. The film is free-standing and has that mean ε, and the sunlight is AM1.5G. The sphere is far smaller than the wavelength, and a value for a range is a mean over photon energy. The dip is the lowest clear local minimum from 390 to 750 nm, and its place is only rough.", "The lowest plasmon is taken as the first energy at which ε₁ rises through zero with an ε₂ under 2, or under 5 if that zero is sharp. The strongest peak of energy loss can lie far higher. Over 8 eV ε₁ often grazes zero, so the plasmon can be many eV wide, and another zero could have counted. Its energy hasn't been tested against measurement."], "values": {"unscreened_plasma_energy_of_free_electrons_eV": 3.38, "least_unscreened_plasma_energy_over_polarisations_eV": 2.53, "polarisation_of_plasmon_and_onset": "across c", "lowest_plasmon_eV": 8.85, "interband_onset_eV": null, "reflectance_percent": {"450 nm": 38, "550 nm": 44, "633 nm": 49, "650 nm": 48}, "permittivity_at_633_nm": {"ε1": 3.7, "ε2": 16}, "dip_in_reflectance": {"wavelength_nm": 460, "reflectance_percent": 38}, "interband_ε2": {"0.5 eV": 22, "0.75 eV": 20, "1 eV": 19, "1.25 eV": 20, "1.5 eV": 15, "2 eV": 16, "3 eV": 12, "5 eV": 5.6}, "colour_CIELAB": {"L*": 73, "a*": 2, "b*": 7, "C*": 7}, "sunlight_absorbed_by_an_opaque_piece_percent": 52, "daylight_through_a_10_nm_film_percent": 32, "width_of_hyperbolic_range_eV": 0.0, "absorption_of_a_small_sphere_in_water_um2_per_um3": {"400 to 700 nm": 17, "700 to 1350 nm": 6.7}, "mean_interband_ε2_from_800_to_2500_nm": 20}, "structure": {"cell": {"a": 4.067, "c": 13.712}, "sites": [["Ba", "2a", 0, 0, 0], ["Rh", "4b", 0, 0.5, 0.2134], ["Sn", "2a", 0, 0, 0.3365], ["P", "2a", 0, 0, 0.6356]], "relaxed_in": "r²SCAN", "starting_structure": "a calculated one from the Open Quantum Materials Database"}, "ground_state": {"method": "r²SCAN", "program": "dft", "energy_above_hull_meV_per_atom": 0, "magnetic_order": "none"}, "notes_on_the_results": {"notes": ["The free electrons' plasma energy is 3.38 eV (3.7 across c and 2.5 along c). The plasmon is given for light polarised across c, where the crystal conducts best. That polarisation's ε₁ first rises through zero at 0.92 eV, but with an ε₂ of 16 that is too damped to count as a plasmon. The lowest zero that is sharp, or has little loss, is the plasmon at 8.85 eV.", "Up to 8 eV, the mean ε₂ of the transitions between bands has a local peak of 25 at 0.6 eV. For light polarised across c, the ε₂ of the transitions between bands is already over 1 at 0.3 eV, the lowest energy that is looked at, so no onset is given. A clear window, in which it stays under 1 just above the plasmon, is looked for only where the plasmon lies under 5 eV.", "At 633 nm, by axis, ε is 7.2 + 19i across c and −3.2 + 11i along c. Depending on the polarisation, it reflects 48% across c and 51% along c, a contrast of 3 points.", "The absorption of a small sphere of it in water has no strong, clear peak between 0.5 and 5 eV, but rises to 91 μm² per μm³ by 5 eV. The sphere's plasmon needs ε₁ near −3.5 and a small ε₂.", "From 3.07 eV to 4.80 eV, ε₁ is negative for one polarisation and positive for another, and that is the widest of several such stretches. But to count as hyperbolic it has to be larger in size than ε₂ in both, and no such range is 0.05 eV wide. Within that stretch it comes nearest at 4.16 eV, where ε is −2.6 + 7.5i across c and 4.0 + 9.7i along c."]}, "run_times": {"this_property": ["r²SCAN single point with independent-particle optics (5 atoms, 512 k-points, 81 bands, k·p interpolation between the k-points): 67 s on 4 vCPUs (AMD EPYC)."]}}